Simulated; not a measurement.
{"formula": "KZnF3", "space_group": "Pm-3m", "property": "Bader charges", "method": {"name": "r²SCAN, with Bader's analysis of the density", "program": "our DFT code", "known_error": "In our tests on over 100 crystals, our DFT code's and VASP's mean charges of an element differed by 0.01 e in the median, and by about 0.3 e at most, in perchlorates, where our DFT code's match a calculation with all the electrons."}, "notes": ["A Bader charge is not an oxidation state: in a salt it's usually smaller, and in an alloy it also counts how the atoms share the space.", "Our own script averages the atoms' charges, and gives any maximum of the density on a bond between two like atoms of a non-metal or metalloid to those atoms.", "The remaining notes are on the crystal's structure and ground state.", "The gap of a halide in r²SCAN is typically 25 to 35% too narrow, by our tests."], "values": {"mean_charges_e": {"K": 0.9, "Zn": 1.52, "F": -0.8}, "mean_basin_volumes_Å3": {"K": 17.6, "Zn": 8.3, "F": 13.5}}, "structure": {"cell": {"a": 4.046}, "sites": [["K", "1a", 0, 0, 0], ["Zn", "1b", 0.5, 0.5, 0.5], ["F", "3c", 0, 0.5, 0.5]], "relaxed_in": "r²SCAN", "starting_structure": "a measured one from the Crystallography Open Database"}, "ground_state": {"method": "r²SCAN", "program": "our DFT code", "energy_above_hull_meV_per_atom": 0, "magnetic_order": "none"}, "run_times": {"this_property": ["Our DFT code, r²SCAN single point with Bader charges (5 atoms, 9×9×9 k-mesh): 3 s on 4 vCPUs (AMD EPYC)."]}}